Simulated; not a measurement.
{"formula": "C12H21F2NO3S", "space_group": "P2_1", "property": "effective masses", "method": {"name": "r²SCAN+rVV10 without spin–orbit coupling or phonons, as the bare bands' conductivity masses, averaged over each edge's carriers at 300 K", "program": "The DFT code and BoltzTraP2 26.3.1"}, "notes": ["A carrier's mass is the harmonic mean over directions.", "The distance to the next band is the least at one k-point, among the states within 0.1 eV of the edge.", "A density-of-states mass gives the effective density of states at 300 K, and can lie under the conductivity mass where a band isn't parabolic.", "Values are capped at 50 mₑ. A heavier mass is only rough, and the interpolation's noise can make it far too light.", "Coordinates of k are in the reciprocal axes of the conventional cell.", "The remaining notes are on the crystal's structure and ground state.", "In a crystal of molecules, the gap in r²SCAN+rVV10 was typically 35 to 45% narrower than by G₀W₀ in our tests."], "values": {"electron_mass_mₑ": 20, "electron_masses_by_direction_mₑ": {"along b": 11, "at 12° from [10−1]": 23, "at 12° from [101]": "over 50"}, "electron_density_of_states_mass_mₑ": 9.6, "effective_density_of_conduction_states_at_300_K_per_cm3": 7.4e+20, "conduction_bottom_at": "zone-boundary point k = (0.5, 0, 0)", "distance_to_the_next_conduction_band_eV": 0.0, "hole_mass_mₑ": 35, "hole_masses_by_direction_mₑ": {"along b": 13, "at 18° from the normal to the bc plane": "over 50", "at 18° from c": "over 50"}, "hole_density_of_states_mass_mₑ": 17, "effective_density_of_valence_states_at_300_K_per_cm3": 1.7e+21, "valence_top_at": "zone-boundary point k = (0.5, 0, −0.5)", "distance_to_the_next_valence_band_eV": 0.0}, "structure": {"cell": {"a": 9.11, "b": 9.352, "c": 9.154, "beta": 113.98}, "sites": [["C", "2a", 0.0061, 0, 0.2332], ["C", "2a", 0.0137, 0.1455, 0.1579], ["C", "2a", 0.0957, 0.1414, 0.0453], ["C", "2a", 0.1548, 0.5325, 0.3671], ["C", "2a", 0.1606, 0.6931, 0.9288], ["C", "2a", 0.1699, 0.9322, 0.3224], ["C", "2a", 0.2145, 0.2295, 0.0568], ["C", "2a", 0.2799, 0.4815, 0.5271], ["C", "2a", 0.3478, 0.873, 0.9338], ["C", "2a", 0.3555, 0.98, 0.8141], ["C", "2a", 0.3769, 0.6041, 0.631], ["C", "2a", 0.3889, 0.3689, 0.5025], ["H", "2a", 0.0524, 0.0619, 0.9506], ["H", "2a", 0.0646, 0.4252, 0.8613], ["H", "2a", 0.0742, 0.221, 0.2545], ["H", "2a", 0.0147, 0.5849, 0.5646], ["H", "2a", 0.0755, 0.4452, 0.3027], ["H", "2a", 0.0805, 0.6189, 0.3803], ["H", "2a", 0.1659, 0.8433, 0.3983], ["H", "2a", 0.2163, 0.5722, 0.2942], ["H", "2a", 0.2594, 0.3102, 0.1498], ["H", "2a", 0.2702, 0.2249, 0.9724], ["H", "2a", 0.2624, 0.0615, 0.7881], ["H", "2a", 0.2986, 0.686, 0.6454], ["H", "2a", 0.3193, 0.2784, 0.4344], ["H", "2a", 0.3374, 0.9279, 0.7014], ["H", "2a", 0.3718, 0.9212, 0.0498], ["H", "2a", 0.4304, 0.7836, 0.9518], ["H", "2a", 0.4586, 0.5671, 0.7496], ["H", "2a", 0.4504, 0.6515, 0.5746], ["H", "2a", 0.4529, 0.4171, 0.4366], ["H", "2a", 0.478, 0.3294, 0.6165], ["H", "2a", 0.4727, 0.0324, 0.8604], ["O", "2a", 0.0748, 0.2747, 0.5241], ["O", "2a", 0.1849, 0.8172, 0.8709], ["O", "2a", 0.2625, 0.625, 0.0337], ["N", "2a", 0.0751, 0.5203, 0.6606], ["S", "2a", 0.1804, 0.3839, 0.6385], ["F", "2a", 0.2303, 0.8828, 0.2174], ["F", "2a", 0.2767, 0.0311, 0.418]], "relaxed_in": "r²SCAN+rVV10", "starting_structure": "a measured one from the Crystallography Open Database"}, "ground_state": {"method": "r²SCAN+rVV10", "program": "dft", "energy_above_hull_meV_per_atom": 205, "magnetic_order": "none"}, "notes_on_the_results": {"notes": ["Electrons, whose edge lies at the zone-boundary point k = (0.5, 0, 0): 11.2 mₑ along b, 22.8 at 12° from [10−1] and 61 at 12° from [101], with a harmonic mean of 20.1. Their density-of-states mass, with all bands and valleys, is 9.55 mₑ. At the edge's own wavevector, the next band lies 0.13 eV higher. Among the states within 0.1 eV of the edge, that vertical distance falls to zero.", "The valence band comes within 0.02 eV of its top at the zone-boundary point k = (0.5, 0, 0) too.", "Holes, whose edge lies at the zone-boundary point k = (0.5, 0, −0.5): 12.9 mₑ along b, 170 at 18° from the normal to the bc plane and 450 at 18° from c, with a harmonic mean of 34.9. Their band comes within 0.02 eV of that edge at the zone-boundary point k = (0.5, 0, 0), where the gap counts as direct. Their density-of-states mass, with all bands and valleys, is 16.7 mₑ. At the edge's own wavevector, the next band lies 0.12 eV lower. Among the states within 0.1 eV of the edge, that vertical distance falls to zero.", "The remaining notes are on the crystal's structure and ground state.", "Its volume ends 6% smaller than in the measured structure from which it began. The calculation leaves out thermal and zero-point expansion."], "on_the_method": {"known_error": "We have no test on crystals of molecules or on bands as narrow as its electrons' and holes', whose masses depend strongly on the functional, and whose real carriers often hop as small polarons."}}, "run_times": {"this_property": ["r²SCAN+rVV10 single point with band energies, 5 runs (80 atoms, 16 k-points): from 48 s (bands at 54 k-points) to 4.1 min (bands at 320 k-points) on 16 vCPUs, summing to 11 min.", "BoltzTraP2, band interpolation and Boltzmann transport (80 atoms, 6 bands, 164 irreducible k-points): 3 s on 4 vCPUs (AMD EPYC).", "Together these used 2.9 vCPU-hours."]}}